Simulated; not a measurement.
{"formula": "AmCl5", "space_group": "P-1", "property": "band gap", "method": {"name": "HSE06, without phonons or spin–orbit coupling", "program": "our DFT code", "known_error": "We have no test on such magnets, and in our tests on four magnetic dioxides of actinides HSE06 missed the measured gap by 0.3 eV on average."}, "notes": ["The least direct gap is taken within one spin.", "With americium this gap may depend on the code: in our one test, of its diiodide, VASP's was 0.4 eV narrower than our DFT code's.", "HSE06 with spin–orbit coupling isn't set up here for magnets.", "Spin–orbit coupling, which is left out, splits a partly filled f shell, and may change this gap markedly.", "Coordinates of k are in the reciprocal axes of the conventional cell.", "The remaining notes are on the crystal's structure and ground state.", "Nearly all the compounds of Am from which the hull is built are copies of like elements' compounds, so a missing competing phase is likelier than usual.", "A partly filled 5f shell has several states in r²SCAN, and a calculation can end in one that is up to 0.1 eV per atom above the lowest, with another gap and another ranking of the magnetic orders. In our tests against measurement, r²SCAN bound trivalent americium too weakly, by about 0.8 eV for each Am atom, and tetravalent by 0.4. So it can make americium divalent where it really isn't.", "r²SCAN puts the filled 5f levels of americium too high and the empty ones too low, so the real gap may be much wider than r²SCAN's, as it was by 1.5 to 2 eV in our tests of three dioxides.", "The ground state's two gaps alone don't show whether spin–orbit coupling has inverted the bands.", "r²SCAN+rVV10 can choose the wrong magnetic order, or give one to a crystal that really has none."], "caution": "The crystal's structure or ground state is in some doubt; see the notes after the results.", "values": {"band_gap_eV": 2.47, "gap_type": "indirect", "valence_top_at": "zone-boundary point k = (0, 0, 0.5)", "conduction_bottom_at": "zone-boundary point k = (0.5, −0.5, 0.5)", "least_direct_gap_eV": 2.81, "least_direct_gap_at": "zone-boundary point k = (0.5, −0.5, 0.5)", "band_gap_with_spin_orbit_eV": null}, "structure": {"cell": {"a": 4.405, "b": 5.453, "c": 6.872, "alpha": 103.03, "beta": 87.44, "gamma": 94.54}, "sites": [["Am", "1a", 0, 0, 0], ["Cl", "1c", 0, 0.5, 0], ["Cl", "2i", 0.1384, 0.3569, 0.4449], ["Cl", "2i", 0.5127, 1.0338, 0.7622]], "relaxed_in": "r²SCAN+rVV10", "starting_structure": "a guess, made by putting other elements into another crystal's structure, with its cell estimated from like compounds, by learned potentials and a fit to DFT's volumes"}, "ground_state": {"method": "r²SCAN+rVV10", "program": "our DFT code", "energy_above_hull_meV_per_atom": 70, "band_gap_eV": 0.31, "band_gap_with_spin_orbit_eV": 0.16, "magnetic_order": "ferromagnetic", "kind_of_order_is_decided_in_this_method": false}, "notes_on_the_results": {"notes": ["Both edges belong to the majority spin.", "The remaining notes are on the crystal's structure and ground state.", "The crystal's relaxation moved far from the starting structure.", "The crystal's strongest bonds, judged by their lengths, formed layers before its relaxation, and now form a three-dimensional network.", "The ground state's moments on americium are the spins alone, without the orbital moments that spin–orbit coupling brings. The real moments on americium, and their order, may be quite different, or they may vanish.", "The magnetic order is undecided, since the lowest states are too close to rank with confidence.", "The gap depends on the order: in r²SCAN+rVV10 and on the same k-points, another state, with opposed spins and no net moment, has a gap that is 0.08 eV wider."]}, "run_times": {"this_property": ["Our DFT code, HSE06 single point with band energies, 2 runs (6 atoms, 54 k-points, bands at 8 k-points, spin-polarised): 2.0 to 2.6 min each on 16 vCPUs (AMD EPYC).", "Our DFT code, PBEsol+U single point, 2 runs (6 atoms, 18 k-points, spin-polarised): 9 to 12 s each on 4 vCPUs (Intel Xeon).", "Our DFT code, PBEsol+U search for the lowest filling of the orbitals (6 atoms, 18 k-points, spin-polarised, light settings): 21 s on 4 vCPUs (Intel Xeon).", "Together these used 76 vCPU-minutes."]}}